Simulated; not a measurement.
{"formula": "K6O(SO4)2", "space_group": "Fm-3m", "property": "relaxed structure and formation energy", "method": {"name": "r²SCAN", "program": "dft", "known_error": "On oxides and halides in our tests, it missed measured formation enthalpies by 0.07 eV per atom and volumes by 1% on average. Its competing phases and elements may have used any of our builds. Put on one zero, their energies agreed within 0.13 meV per atom in nine of ten, but about one magnetic run in fifty ended in another state."}, "notes": ["A learned potential took the relaxation's first steps, and DFT finished it. No distortion of lower symmetry was looked for, except any that an order of spins or orbitals brings, so the crystal may be unstable against one.", "The hull is built from a list of measured and predicted phases of these elements, in the same method. Most of those were relaxed by a learned potential and then loosely by DFT, which in a few left the potential's cell as it was.", "A label such as O1 counts that element's sites, in the structure's order.", "The formation energy is relative to bcc K, orthorhombic S₈ and O₂ molecules.", "Our list of phases has no other structure of this formula, so none was compared.", "The gap in r²SCAN is typically 20 to 30% too narrow, by our tests."], "structure": {"cell": {"a": 10.749}, "sites": [["K", "24e", 0.2386, 0, 0], ["S", "8c", 0.25, 0.25, 0.25], ["O", "4a", 0, 0, 0], ["O", "32f", 0.3298, 0.3298, 0.3298]], "relaxed_in": "r²SCAN", "before_relaxation": {"source": "a guess, made by putting other elements into another crystal's structure, and relaxing or resizing it with learned potentials", "space_group": "Fm-3m", "cell": {"a": 10.744}, "sites": [["K", "24e", 0.2389, 0, 0], ["S", "8c", 0.25, 0.25, 0.25], ["O", "4a", 0, 0, 0], ["O", "32f", 0.33, 0.33, 0.33]]}}, "values": {"formation_energy_eV_per_atom": -1.87, "energy_above_hull_meV_per_atom": 22, "cohesive_energy_eV_per_atom": 4.02, "band_gap_eV": 2.79, "gap_is_direct": false, "least_direct_gap_eV": 2.82, "density_g_per_cm3": 2.37, "volume_Å3_per_atom": 18.26, "magnetic_order": "none", "dimensions_of_bonding": 3, "is_polar": false, "nearest_neighbours_Å": {"S–O": 1.49, "K–O": 2.56}, "neighbours": {"K": "5 O (1 at 2.56 and 4 at 2.77 Å) [KO₅ square pyramid]", "S": "4 O at 1.49 Å", "O1": "6 K at 2.56 Å", "O2": "1 S at 1.49 Å and 3 K at 2.77 Å"}, "shortest_distances_of_other_pairs_Å": {"K–K": 3.63}, "lowest_mixture_of_other_formulas": [{"formula": "K2SO4", "space_group": "Pnma", "share_of_atoms": 0.824, "formation_energy_eV_per_atom": -2.047, "structure_is_from": "the Materials Project"}, {"formula": "K2O", "space_group": "Fm-3m", "share_of_atoms": 0.176, "formation_energy_eV_per_atom": -1.167, "structure_is_from": "the Materials Project"}], "energy_above_that_mixture_meV_per_atom": 22}, "notes_on_the_results": {"notes": ["The relaxed crystal is itself among the listed phases, one built by analogy with a form of Na₆S₂O₉.", "No moments survive from a start with parallel spins.", "The band gap is indirect, from L to Γ. The least direct gap lies at Γ."]}, "run_times": {"relaxation_and_ground_state": ["The learned potential PET-MAD, first guess at the structure, which DFT may not use (17 atoms): 11 s on 4 vCPUs (Intel Xeon).", "r²SCAN single point, 2 runs (17 atoms): 9 s (3×3×3 k-mesh, spin-polarised) and 17 s (5×5×5 k-mesh) on 4 vCPUs (Intel Xeon).", "r²SCAN relaxation (17 atoms, 3×3×3 k-mesh, 4 steps): 16 s on 4 vCPUs (Intel Xeon).", "r²SCAN single point with band energies, 2 runs (17 atoms, 3×3×3 k-mesh): 6 s (bands at 5 k-points) and 13 s (bands at 21 k-points) on 4 vCPUs (Intel Xeon).", "Together these used 4.8 vCPU-minutes."]}}